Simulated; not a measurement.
{"formula": "Ba2ScOsO6", "space_group": "Fm-3m", "property": "relaxed structure and formation energy", "method": {"name": "r²SCAN", "program": "dft", "known_error": "On oxides and halides in our tests, it missed measured formation enthalpies by 0.07 eV per atom and volumes by 1% on average. Its competing phases and elements may have used any of our builds. Put on one zero, their energies agreed within 0.13 meV per atom in nine of ten, but about one magnetic run in fifty ended in another state."}, "notes": ["A learned potential took the relaxation's first steps, and DFT finished it. No distortion of lower symmetry was looked for, except any that an order of spins or orbitals brings, so the crystal may be unstable against one.", "The values with spin–orbit coupling rest on a further run, with no atom moved and the spins started along c. All the others leave it out.", "The hull is built from a list of measured and predicted phases of these elements, in the same method. Most of those were relaxed by a learned potential and then loosely by DFT, which in a few left the potential's cell as it was.", "In our tests the cohesive energies of 22 transition metals missed by 0.4 eV per atom on average, and a compound carries its elements' errors in proportion.", "The formation energy is relative to bcc Ba, hcp Sc (ferromagnetic in r²SCAN, unlike the real metal; the moments lower that metal by about 40 meV per Sc atom), hcp Os and O₂ molecules.", "Our list of phases has no other structure of this formula, so none was compared.", "The relaxed crystal is itself among the listed phases, one from the Materials Project.", "Its gap is called direct or indirect in the zone of the magnetic cell, which is twice as large as the crystal's primitive cell and folds its bands.", "The magnetic orders were compared without spin–orbit coupling, which is strong on Os, and can change which is lowest.", "r²SCAN can choose the wrong magnetic order, or give one to a crystal that really has none."], "caution": "Some of these results are doubtful; see the notes after them.", "values": {"formation_energy_eV_per_atom": -2.791, "energy_above_hull_meV_per_atom": 0, "cohesive_energy_eV_per_atom": 6.12, "band_gap_eV": 0.52, "gap_is_direct": false, "least_direct_gap_eV": 0.81, "density_g_per_cm3": 7.41, "volume_Å3_per_atom": 13.57, "magnetic_order": "antiferromagnetic", "kind_of_order_is_decided_in_this_method": true, "net_moment_μB_per_formula_unit": 0.0, "formation_energy_with_spin_orbit_eV_per_atom": -2.792, "band_gap_with_spin_orbit_eV": 0.53, "dimensions_of_bonding": 3, "is_polar": false, "nearest_neighbours_Å": {"Os–O": 1.97, "Sc–O": 2.11, "Ba–O": 2.88}, "neighbours": {"Ba": "12 O at 2.88 Å [BaO₁₂ cuboctahedron]", "Sc": "6 O at 2.11 Å [ScO₆ octahedron]", "Os": "6 O at 1.97 Å [OsO₆ octahedron]", "O": "1 Os at 1.97 Å, 1 Sc at 2.11 Å (Os–O–Sc 180°) and 4 Ba at 2.88 Å"}, "shortest_distances_of_other_pairs_Å": {"Ba–Sc": 3.53, "Ba–Os": 3.53}, "lowest_mixture_of_other_formulas": [{"formula": "Ba2OsO5", "space_group": "Pnma", "share_of_atoms": 0.4, "formation_energy_eV_per_atom": -2.258, "structure_is_by_analogy": true}, {"formula": "Ba5Os2O10", "space_group": "Cc", "share_of_atoms": 0.34, "formation_energy_eV_per_atom": -2.366, "structure_is_by_analogy": true}, {"formula": "Sc2O3", "space_group": "Ia-3", "share_of_atoms": 0.25, "formation_energy_eV_per_atom": -3.857, "structure_is_from": "the Materials Project"}, {"formula": "Os", "share_of_atoms": 0.01}], "energy_above_that_mixture_meV_per_atom": -119}, "structure": {"cell": {"a": 8.157}, "sites": [["Ba", "8c", 0.25, 0.25, 0.25], ["Sc", "4a", 0, 0, 0], ["Os", "4b", 0.5, 0.5, 0.5], ["O", "24e", 0.2583, 0, 0]], "relaxed_in": "r²SCAN", "before_relaxation": {"source": "a calculated one from the Materials Project", "space_group": "Fm-3m", "cell": {"a": 8.199}, "sites": [["Ba", "8c", 0.25, 0.25, 0.25], ["Sc", "4a", 0, 0, 0], ["Os", "4b", 0.5, 0.5, 0.5], ["O", "24e", 0.258, 0, 0]]}}, "notes_on_the_results": {"notes": ["Through its 12 O, Ba shares faces with 6 Ba, 4 Sc and 4 Os, and corners with 12 Ba. Through its 6 O, Sc shares faces with 8 Ba, and corners with 6 Os. Through its 6 O, Os shares faces with 8 Ba, and corners with 6 Sc.", "Without a U, the gap in r²SCAN of a compound with moments on an open d shell can be several times too narrow."]}, "run_times": {"relaxation_and_ground_state": ["r²SCAN single point, 9 runs: from 5 s (10 atoms, 5×5×5 k-mesh, light settings) to 13 s (20 atoms, 64 k-points, spin-polarised, light settings) on 4 vCPUs (AMD EPYC), summing to 81 s.", "r²SCAN single point (20 atoms, 150 k-points, spin-polarised): 7 s on 16 vCPUs (AMD EPYC).", "r²SCAN relaxation (10 atoms, 5×5×5 k-mesh, spin-polarised, 5 steps): 10 s on 4 vCPUs (AMD EPYC).", "r²SCAN relaxation (20 atoms, 64 k-points, spin-polarised, 4 steps): 10 s on 16 vCPUs (AMD EPYC).", "r²SCAN single point with band energies, 3 runs (20 atoms, spin-polarised): from 8 s (150 k-points, bands at 6 k-points) to 15 s (150 k-points, bands at 65 k-points) on 16 vCPUs (AMD EPYC), summing to 31 s.", "r²SCAN+SOC single point with band energies (20 atoms, 75 k-points, bands at 10 k-points): 20 s on 16 vCPUs (AMD EPYC).", "Together these used 24 vCPU-minutes."]}}